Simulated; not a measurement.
{"formula": "RbCdCl3", "space_group": "Pnma", "property": "electric field gradients and quadrupole couplings", "method": {"name": "r²SCAN+rVV10", "program": "dft", "known_error": "In our tests on 74 crystals, 83 quadrupole couplings of various elements lay typically 10% from the measured ones, and within 25% four times in five, though small ones can be far off."}, "notes": ["The gradients are for atoms at rest. Vzz is the tensor's principal value of largest size. A coupling is the size of eQVzz/h, for the isotope's tabulated quadrupole moment Q (Stone, IAEA, INDC(NDS)-0833, 2021). A site's number counts its element's sites in the structure's order.", "The remaining notes are on the crystal's structure and ground state.", "The gap of a halide in r²SCAN+rVV10 is typically 25 to 35% too narrow, by our tests."], "caution": "Some of these results are doubtful; see the notes after them.", "structure": {"cell": {"a": 8.882, "b": 4.017, "c": 14.893}, "sites": [["Rb", "4c", 0.0745, 0.25, 0.1736], ["Cd", "4c", 0.334, 0.25, 0.9434], ["Cl", "4c", 0.2125, 0.25, 0.7909], ["Cl", "4c", 0.331, 0.25, 0.5043], ["Cl", "4c", 0.4737, 0.25, 0.1012]], "relaxed_in": "r²SCAN+rVV10", "starting_structure": "a measured one from the Crystallography Open Database"}, "values": {"sites": {"Rb": {"Vzz_1e21_V_per_m2": -2.54, "asymmetry": 0.73, "isotope": "87Rb", "quadrupole_coupling_size_MHz": 8.19, "highest_NQR_line_MHz": 4.44}, "Cd": {"Vzz_1e21_V_per_m2": -5.18, "asymmetry": 0.87}, "Cl1": {"Vzz_1e21_V_per_m2": 8.49, "asymmetry": 0.33, "Vzz_axis": "towards a neighbouring Cd", "isotope": "35Cl", "quadrupole_coupling_size_MHz": 16.8, "highest_NQR_line_MHz": 8.54}, "Cl2": {"Vzz_1e21_V_per_m2": -7.1, "asymmetry": 0.77, "Vzz_axis": "at 85° to its shortest bond (to Cd)", "isotope": "35Cl", "quadrupole_coupling_size_MHz": 14.0, "highest_NQR_line_MHz": 7.67}, "Cl3": {"Vzz_1e21_V_per_m2": -2.79, "asymmetry": 0.1, "Vzz_axis": "at 76° to its shortest bond (to Cd)", "isotope": "35Cl", "quadrupole_coupling_size_MHz": 5.51, "highest_NQR_line_MHz": 2.76}}}, "ground_state": {"method": "r²SCAN+rVV10", "program": "dft", "energy_above_hull_meV_per_atom": 0, "magnetic_order": "none"}, "notes_on_the_results": {"notes": ["By Löwdin's projections, Cl1's p orbital along the axis of Vzz holds 1.84 electrons, and the two across it 1.95 each on average; Cl2's p orbital along the axis of Vzz holds 1.96 electrons, and the two across it 1.88 each on average; Cl3's p orbital along the axis of Vzz holds 1.91 electrons, and the two across it 1.88 each on average. These counts move charge from anions to cations, so they compare only between sites with like neighbours, and to about 0.03 electron. In our tests an imbalance of under 0.2 electron followed the gradient poorly.", "Where the asymmetry is near 1, Vzz's sign and axis say little.", "The remaining notes are on the crystal's structure and ground state.", "Learned potentials relaxed some other structures of this formula and put them higher, and DFT didn't calculate them, so one may still be lower."]}, "run_times": {"this_property": ["r²SCAN+rVV10 single point with electric field gradients (20 atoms, 84 k-points): 11 s on 16 vCPUs (AMD EPYC).", "r²SCAN+rVV10 single point (20 atoms, 84 k-points): 18 s on 16 vCPUs (AMD EPYC).", "Together these used 7.7 vCPU-minutes."]}}